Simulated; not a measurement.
{"subject": "Diffusion of one Cu adatom on monolayer MoS₂ under 3% of biaxial tension", "series": ["Adatoms on monolayer MoS₂ under 3% of biaxial tension, in which the adatom changes", "Cu adatoms on monolayer MoS₂, under strain, in which the biaxial strain changes"], "substrate": "The cell has Mo₁₆S₃₂ and one adatom, in 13.07 × 13.07 Å at 60°, and is 18.6 Å high. The sheet is free-standing, with no atom held, and its unstrained r²SCAN+rVV10 lattice constant is 3.172 Å. The clean slab was relaxed in each semilocal method, also from one random shake, which found nothing lower by over 0.02 eV.", "method": {"r²SCAN+rVV10": "Plane-wave PAW in the DFT code, with a cutoff of 450 eV (the middle of a smooth one), 2 × 2 k-points centred on Γ, Gaussian smearing of 0.01 eV extrapolated to zero, and a dipole correction. Spin is collinear, with a free moment. Each site and saddle is converged to 0.03 eV/Å on DFT's own forces, and each saddle's DFT curvature along its path is negative or nearly zero, unless a doubt says otherwise. Forces had an SCF tolerance of 1e-6 eV an atom, which is looser than the default. Each energy had the default, and the program's search for lower electronic states.", "rev-vdW-DF2": "Converged in the same way at its own lattice constant (-0.1%), with a cutoff of 420 eV. Its points began at r²SCAN+rVV10's, and it had no search of its own for other sites or paths.", "PBEsol": "Converged in the same way at its own lattice constant (-1.0%), with a cutoff of 420 eV. Its points began at r²SCAN+rVV10's, and it had no search of its own for other sites or paths.", "HSE06+D3(BJ)": "Single points on r²SCAN+rVV10's structures, at 420 eV, with the search for lower electronic states. D3 has its published weights, under which its coefficients can jump along a path, so the barriers are HSE06's without it. Only each route's highest saddle was repeated.", "search": "The learned potential PET-MAD-S v1.6.0, corrected to this case's 23 r²SCAN+rVV10 points, proposed the structures. From 6 unlike places it found 2 sites and traced 2 paths between sites. Exchange with the surface's atoms isn't covered. Every energy here is DFT's, but which sites a saddle joins, and the stability of each point in other directions, rest on that corrected potential.", "left_out": "The energies have no zero-point or thermal part, and no spin–orbit coupling. The cell is neutral, and the surface has no defects but those named."}, "known_errors": ["Against 87 measured barriers on flat faces, mostly of metals, r²SCAN+rVV10's median error is 26% (0.08 eV), more often too high than too low, which misses our mark of 20%. Between cases that share an adatom or a substrate and differ by over 0.1 eV, it has the right order in 169 of 186 pairs, with a mean error of 47% of the mean difference. The measurements have errors too, and those of different laboratories sometimes differ severalfold. Only 9 of them aren't on metals (Ge(001), Si(001), TiO2(110), graphene), and there the median error is 31% (0.09 eV), or 26% in PBEsol.", "Against 26 measured adsorption energies of metal atoms, nearly all on metals, r²SCAN+rVV10's median error is 26% (0.53 eV; always guessing the measured median gives 15%), and it binds too strongly in 21. That misses our mark of 10%.", "A harder search from other starts, begun on another potential, was made for 10 random cases of this sort. It changed 1 of 8 barriers by over 0.03 eV (+0.03 eV), and 1 more had a value in only one of the searches. Rearranged structures are only met by chance, and it met one over 0.1 eV below the usual search's lowest in none of those cases. In one its lowest site was 0.4 eV (15%) higher.", "In 5 random cases on sheets, a wider cell changed barriers by a mean of 0.01 eV (2% of their mean size) and at most 0.02 eV, and adsorption energies by a mean of 0.03 eV (1% of their mean size) and at most 0.08 eV. In 1 case the larger cell gave no barrier."], "meanings": "An adsorption energy is from the clean slab and the free atom, and is negative where the atom binds. A barrier for hopping is the highest saddle on the lowest route that was found from the adatom's lowest site to a copy of it, less that site's energy. A structure counts as rearranged, and not as a site, if an atom of the slab has left its place, or if the adatom lies over 2 Å below where it would touch the slab from above (by covalent radii).", "doubts": ["Some of these results are doubtful; see the notes after them."], "energies_eV": {"barrier for hopping, in the easiest direction": {"r²SCAN+rVV10": 0.445, "rev-vdW-DF2": 0.282, "PBEsol": 0.38, "HSE06": 0.368}, "adsorption energy": {"r²SCAN+rVV10": -2.051, "rev-vdW-DF2": -1.544, "PBEsol": -1.935, "HSE06+D3(BJ)": -1.866}}, "agreement_between_methods": ["The barrier for hopping spans 0.163 eV among these 4 methods, or 44% of their mean size.", "The adsorption energy spans 0.507 eV among these 4 methods, or 27% of their mean size.", "They agree on the sign of each energy that more than one of them gives."], "rates_per_second": {"about": "At 25, 100, 250 and 400 °C, for crossing one copy of that saddle from the site that its barrier counts from, by transition-state theory with no tunnelling or recrossing. Every method takes r²SCAN+rVV10's prefactors, which treat the adatom alone, on a held slab, as a quantum harmonic oscillator. The prefactors haven't been checked against measurements, and an error of 0.1 eV in a barrier changes a rate 49-fold at 25 °C and 5.6-fold at 400 °C.", "hopping, in the easiest direction": {"prefactor": "3.8e12, 3.8e12, 3.7e12, 3.7e12 (from vibrations of 4.3, 4.3 and 5.4 THz at the site, and 4.7 and 5.8 THz across the saddle)", "r²SCAN+rVV10": "1.1e5, 3.7e6, 1.9e8, 1.7e9", "rev-vdW-DF2": "6.5e7, 5.8e8, 7.2e9, 2.9e10", "PBEsol": "1.4e6, 2.8e7, 8.2e8, 5.3e9", "HSE06": "2.3e6, 4.0e7, 1.1e9, 6.6e9", "fastest_over_slowest": "5.7e2, 1.6e2, 37, 17"}}, "routes_in_r²SCAN+rVV10": {"barrier for hopping, in the easiest direction": "Routes of this height span the whole plane. On the corrected potential one of them has 2 moves, of 1.9 and 1.9 Å, and advances by (3.3, 0.0) Å."}, "sites_and_saddles_in_r²SCAN+rVV10": {"lowest site": {"place": "the site above Mo", "nearest_neighbours_A": "3 S at 2.22, 1 Mo at 2.65", "height_over_the_clean_slab's_outermost_atom_A": 1.1, "most_displaced_atom_of_the_slab": "S, by 0.06 Å", "adatom's_Bader_charge_e": 0.57, "adatom's_Hirshfeld_moment_muB": 0.03, "cell's_moment_muB": 1.0, "highest_filled_and_lowest_empty_level_at_the_sampled_k_points_from_the_vacuum_eV": {"HSE06+D3(BJ)": [-4.39, -4.17]}, "atoms_around_the_adatom_A": "Cu 0.00 0.00 0.00; S 1.68 0.97 -1.08; S 0.00 -1.94 -1.08; S -1.68 0.97 -1.08; Mo 0.00 0.00 -2.65; S 3.28 -1.90 -1.09; S 0.00 3.79 -1.10; S -3.28 -1.90 -1.10"}, "saddle of the hop": {"energy_over_the_lowest_site_eV": 0.445, "place": "0.7 Å from a hexagon's centre", "nearest_neighbours_A": "2 S at 2.15, 1 S at 2.85, 1 Mo at 3.03", "height_over_the_clean_slab's_outermost_atom_A": 1.28, "most_displaced_atom_of_the_slab": "S, by 0.09 Å", "adatom's_Bader_charge_e": 0.58, "adatom's_Hirshfeld_moment_muB": 0.02, "cell's_moment_muB": 1.0, "adatom's_rough_share_of_the_motion_along_the_path": 0.96, "atoms_around_the_adatom_A": "Cu 0.00 0.00 0.00; S -1.06 -1.37 -1.27; S 0.66 1.60 -1.27; S 2.21 -1.28 -1.26; Mo -1.04 0.60 -2.78; S -2.68 1.55 -1.27; Mo 2.25 0.60 -2.80; Mo 0.61 -2.25 -2.81"}, "other site 1": {"energy_over_the_lowest_site_eV": 0.255, "place": "a hexagon's centre", "nearest_neighbours_A": "3 S at 2.18, 2 Mo at 3.10, 1 Mo at 3.11", "height_over_the_clean_slab's_outermost_atom_A": 0.96, "most_displaced_atom_of_the_slab": "S, by 0.10 Å", "adatom's_Bader_charge_e": 0.62, "adatom's_Hirshfeld_moment_muB": 0.0, "cell's_moment_muB": 1.0, "atoms_around_the_adatom_A": "Cu 0.00 0.00 0.00; S 0.00 1.98 -0.91; S 1.71 -0.99 -0.91; S -1.71 -0.99 -0.91; Mo 1.65 0.95 -2.45; Mo -1.65 0.95 -2.45; Mo 0.00 -1.91 -2.45; S 3.29 1.90 -0.96; S -3.29 1.90 -0.96; S 0.00 -3.80 -0.95"}}, "clean_surface": {"band_edges_on_a_Γ_centred_3x3_mesh_from_the_vacuum_eV": {"r²SCAN+rVV10": [-5.96, -4.88], "HSE06+D3(BJ)": [-6.21, -4.76]}, "the_same_at_the_k_points_of_the_adatom's_runs,_which_can_miss_the_edges": {"r²SCAN+rVV10": [-5.96, -4.68], "HSE06+D3(BJ)": [-6.21, -4.53]}}, "free_atom": {"moment_muB": {"r²SCAN+rVV10": 1.0, "rev-vdW-DF2": 1.0, "PBEsol": 1.0, "HSE06+D3(BJ)": 1.0}}, "notes_on_the_results": {"doubts": ["In r²SCAN+rVV10 the lowest site, saddle of the hop and other site 1 have partly filled or nearly touching levels, so the energy and moment there may depend on the cell and the k-mesh, and no polaron was sought.", "For the lowest site, the program warned in HSE06+D3(BJ) of changed filling.", "For the saddle of the hop, the program warned in HSE06+D3(BJ) of excitonic instability.", "In HSE06+D3(BJ) the saddle of the hop has partly filled or nearly touching levels, so the energy and moment there may depend on the cell and the k-mesh, and no polaron was sought."]}, "run_times": ["r²SCAN+rVV10 scan of a sheet's lattice constant in the DFT code (3 atoms): 13 s on 8 vCPUs (AMD EPYC).", "r²SCAN+rVV10 relaxation of a clean slab (48 atoms): 144 s on 16 vCPUs (AMD EPYC).", "search for sites and paths on the learned potential PET-MAD-S v1.6.0 (49 atoms): 108 s on 8 vCPUs (AMD EPYC).", "r²SCAN+rVV10 single points that steer the search in the DFT code, 4 runs (49 atoms): 35 to 136 s each on 16 vCPUs (AMD EPYC, Intel Xeon).", "search for sites and paths on the learned potential PET-MAD-S v1.6.0, corrected to the DFT points so far, 3 runs (49 atoms): 61 to 141 s each on 8 vCPUs (AMD EPYC).", "r²SCAN+rVV10 points that settle a minimum, and its search for lower states, in the DFT code, 2 runs (49 atoms): 411 to 519 s each on 16 vCPUs (Intel Xeon).", "r²SCAN+rVV10 points that settle a saddle, and its search for lower states, in the DFT code (49 atoms): 600 s on 16 vCPUs (Intel Xeon 6975P-C).", "r²SCAN+rVV10 single point of a clean slab, with the search for lower states, in the DFT code (48 atoms): 347 s on 16 vCPUs (Intel Xeon).", "r²SCAN+rVV10 states of a free atom in the DFT code (1 atoms): 31 s on 8 vCPUs (AMD EPYC).", "r²SCAN+rVV10 single point of a clean slab, for its band edges, in the DFT code (48 atoms): 10 s on 32 vCPUs (AMD EPYC).", "r²SCAN+rVV10 single points for the adatom's vibrations in the DFT code, 2 runs (49 atoms): 214 to 370 s each on 16 vCPUs (AMD EPYC 9755, Intel Xeon 6975P-C).", "rev-vdW-DF2 scan of a sheet's lattice constant in the DFT code (3 atoms): 16 s on 8 vCPUs (AMD EPYC).", "rev-vdW-DF2 relaxation of a clean slab, 2 runs (48 atoms): 19 to 127 s each on 16 vCPUs (AMD EPYC 9755, Intel Xeon 6975P-C).", "rev-vdW-DF2 single point of a clean slab, with the search for lower states, in the DFT code (48 atoms): 40 s on 16 vCPUs (AMD EPYC).", "rev-vdW-DF2 states of a free atom in the DFT code (1 atoms): 23 s on 8 vCPUs (AMD EPYC).", "rev-vdW-DF2 points that settle a minimum, and its search for lower states, in the DFT code, 2 runs (49 atoms): 187 to 362 s each on 16 vCPUs (AMD EPYC 9755, Intel Xeon 6975P-C).", "rev-vdW-DF2 points that settle a saddle, and its search for lower states, in the DFT code (49 atoms): 414 s on 16 vCPUs (Intel Xeon 6975P-C).", "PBEsol scan of a sheet's lattice constant in the DFT code (3 atoms): 12 s on 8 vCPUs (AMD EPYC).", "PBEsol relaxation of a clean slab, 2 runs (48 atoms): 16 to 60 s each on 16 vCPUs (AMD EPYC 9755, Intel Xeon).", "PBEsol single point of a clean slab, with the search for lower states, in the DFT code (48 atoms): 49 s on 16 vCPUs (AMD EPYC 9755).", "PBEsol states of a free atom in the DFT code (1 atoms): 11 s on 8 vCPUs (AMD EPYC).", "PBEsol points that settle a minimum, and its search for lower states, in the DFT code, 2 runs (49 atoms): 105 to 314 s each on 16 vCPUs (Intel Xeon).", "PBEsol points that settle a saddle, and its search for lower states, in the DFT code (49 atoms): 810 s on 16 vCPUs (Intel Xeon).", "HSE06+D3(BJ) single point of a clean slab, with the search for lower states, in the DFT code (48 atoms): 27 s on one H100.", "HSE06+D3(BJ) states of a free atom in the DFT code (1 atoms): 22 s on 8 vCPUs (AMD EPYC).", "HSE06+D3(BJ) single point of a clean slab, for its band edges, in the DFT code (48 atoms): 8 s on one H100.", "HSE06+D3(BJ) single points, with the search for lower states, in the DFT code (49 atoms): 81 s on one H100."]}